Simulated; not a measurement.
{"formula": "CaBi2Te4", "space_group": "R-3m", "property": "band gap", "method": {"name": "HSE06, without phonons or spin–orbit coupling, but for the values that name the coupling", "program": "dft", "known_error": "In our tests on 56 compounds of Tl, Pb or Bi, HSE06 without spin–orbit coupling missed the measured gap by 0.5 eV on average, and was usually too wide."}, "notes": ["The change that spin–orbit coupling makes to the gap is from HSE06 made self-consistent with it.", "The gap with the coupling is the one to compare with measurement.", "In our tests on 16 gaps under 4 eV, HSE06 with the coupling was 0.2 eV narrower than measured on average, and it can be 1 eV narrower in an ionic crystal."], "caution": "Some of these results are doubtful; see the notes after them.", "values": {"band_gap_eV": 1.24, "gap_type": "direct", "valence_top_at": "Γ", "conduction_bottom_at": "Γ", "least_direct_gap_eV": 1.24, "band_gap_with_spin_orbit_eV": 0.13, "least_direct_gap_with_spin_orbit_eV": 0.13}, "structure": {"cell": {"a": 4.423, "c": 42.693}, "sites": [["Ca", "3a", 0, 0, 0], ["Bi", "6c", 0, 0, 0.4251], ["Te", "6c", 0, 0, 0.1311], ["Te", "6c", 0, 0, 0.2898]], "relaxed_in": "r²SCAN+rVV10", "starting_structure": "a calculated one, made by putting other elements into a structure from the Materials Project or the Crystallography Open Database and relaxing it with the learned potential PET-OMat"}, "ground_state": {"method": "r²SCAN+rVV10", "program": "dft", "energy_above_hull_meV_per_atom": 23, "band_gap_eV": 1.04, "band_gap_with_spin_orbit_eV": 0.0, "magnetic_order": "none"}, "notes_on_the_results": {"notes": ["In so narrow a gap the coupling may have inverted the bands, which this calculation doesn't check."]}, "run_times": {"this_property": ["HSE06 single point with band energies, 2 runs (7 atoms, bands at 3 k-points): 31 s (64 k-points) and 39 s (100 k-points) on 16 vCPUs.", "HSE06+SOC single point (7 atoms, 64 k-points): 2.0 min on 16 vCPUs (Intel Xeon).", "HSE06+SOC single point with band energies, 3 runs (7 atoms, 64 k-points, bands at 3 k-points): 82 s to 2.5 min each on 32 vCPUs, summing to 5.9 min.", "Together these used 4.0 vCPU-hours."]}}